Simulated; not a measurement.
{"formula": "Cu2GaBS4", "space_group": "I-4", "property": "point defect", "of": {"defect": "B vacancy"}, "method": {"name": "HSE06 supercell at one k-point, with the atoms held where r²SCAN left them after a search in PBEsol, and corrected for its size", "program": "VASP 6.6.1, with our DFT code for the band gap and the permittivities, and pydefect 0.10.1 for the correction", "known_error": "This sort of defect wasn't checked systematically, but donors' levels deeper than 0.1 eV were 0.3 eV from measured ones on average, and anion vacancies' 0.5 eV."}, "notes": ["Charges from +1 to −3 were calculated, in a supercell of 48 atoms whose images lie 9.5 Å apart. There, at one mean-value k-point, away from Γ, VASP relaxed 23 defect structures with PBEsol, and then, with r²SCAN, the best at each charge that the defect held. A relaxation stops, often at its first step in the second functional, once it is predicted to gain under 4 meV more in the first or 8 meV in the second, and that gain is counted. One that runs out of steps may have up to 50 meV left. The size correction (after Kumagai and Oba) uses a static permittivity of 9.4 to 9.7 by axis.", "At a charge of −1 or above, the vacancy's holes can bond the anions around it in many ways. So further starting structures brought those anions together, or moved one towards the empty site. The most promising new structures, if any, were also relaxed in r²SCAN, and count where it finds them clearly lower. A still lower one isn't ruled out.", "Each charge's spin was chosen at a k-point that splits degenerate levels, and in PBEsol unless another came close there, so a higher one may be the true one.", "The remaining notes are on the crystal's structure and ground state.", "r²SCAN puts Cu's and Ag's filled d levels too high, so such a compound's gap is typically 0.6 to 1.1 eV too narrow, and can close."], "caution": "Some of these results are doubtful; see the notes after them.", "structure": {"cell": {"a": 5.138, "c": 9.851}, "sites": [["Cu", "2a", 0, 0, 0], ["Cu", "2c", 0, 0.5, 0.25], ["Ga", "2b", 0, 0, 0.5], ["B", "2d", 0, 0.5, 0.75], ["S", "8g", 0.2185, 0.2778, 0.8627]], "relaxed_in": "r²SCAN", "starting_structure": "a calculated one from the Open Quantum Materials Database"}, "values": {"host_band_gap_eV": 3.08, "stable_charges": [0, -1, -2, -3], "transition_levels": [{"charges": "0/-1", "above_valence_band_eV": null, "below_conduction_band_eV": null}, {"charges": "-1/-2", "above_valence_band_eV": 1.11, "below_conduction_band_eV": 1.97}, {"charges": "-2/-3", "above_valence_band_eV": 1.52, "below_conduction_band_eV": 1.56}]}, "ground_state": {"method": "r²SCAN", "program": "our DFT code", "energy_above_hull_meV_per_atom": 9, "magnetic_order": "none"}, "notes_on_the_results": {"notes": ["VASP then ran HSE06 on four of the defect's structures and on the perfect cell, with the atoms held. Those are the states that were stable in r²SCAN or might become so, and the hybrid hasn't tested any other charge. The valence-band top is the perfect cell's highest level, moved by r²SCAN's step from its k-point to the true top, and the gap of 3.1 eV is HSE06's by our DFT code.", "A carrier that is widely spread in r²SCAN isn't shown to be localised in the hybrid. In so small a cell its exchange with itself and the size correction then make its level too deep, so that isn't settled. In our tests such acceptors came out 0.15 to 0.35 eV deeper than measured.", "As the Fermi level rises through the gap, the defect's charge goes from 0 to −1, then −2, then −3. (0/−1) isn't settled, and came out 0.47 eV above the valence-band top and 2.61 eV below the conduction-band bottom. (−1/−2) lies 1.11 eV above the valence-band top and 1.97 eV below the conduction-band bottom. (−2/−3) lies 1.52 eV above the valence-band top and 1.56 eV below the conduction-band bottom. No positive state was found to be stable in the gap.", "Counting from the valence-band top, the study from r²SCAN's energies, in the same gap, has (0/−1) at 0.15 eV; (−1/−2) at 1.43 eV; (−2/−3) at 1.86 eV. Not all of that study's levels are settled.", "At a charge of −3, its 4 nearest S (at first 1.95 Å away) move about 0.1 Å outwards. At a charge of −2, with one unpaired electron and 37% of the atoms' spin on two S and one Cu, its 4 nearest S (at first 1.95 Å away) move about 0.1 Å outwards. At a charge of −1, with two unpaired electrons, its 4 nearest S (at first 1.95 Å away) move about 0.1 Å outwards. At a charge of 0, with one unpaired electron, its 4 nearest S (at first 1.95 Å away) move about 0.1 Å outwards.", "HSE06 often makes so wide a gap too narrow, by a few tenths of an eV or, in the widest, by over 2 eV, so levels may lie further from one edge or both than is given, and one just inside the true gap may be missed."]}, "run_times": {"this_property": ["Our DFT code, r²SCAN single point (8 atoms, 75 k-points): 9 s on 4 vCPUs (AMD EPYC).", "Our DFT code, HSE06 single point with band energies (8 atoms, 75 k-points, bands at 5 k-points): 46 s on 16 vCPUs (AMD EPYC).", "Our DFT code, r²SCAN single point with band energies (8 atoms, 128 k-points, bands at 4 k-points): 9 s on 4 vCPUs (AMD EPYC).", "Our DFT code, r²SCAN DFPT Γ-point phonons, permittivity and Born charges with their ground state (8 atoms, 128 k-points, further k-points of its own for the field's response): 21 s on 16 vCPUs (AMD EPYC).", "pydefect, finite-size charge corrections, 31 runs: 2 to 3 s each on 4 vCPUs (AMD EPYC), summing to 70 s.", "Its runs, timed or not, include those on the perfect crystal, and the semilocal search for the defect's structures."]}}